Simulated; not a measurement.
{"formula": "MgS", "space_group": "R3m", "property": "piezoelectric response", "method": {"name": "r²SCAN, from the Berry phases and stresses of strained cells, the Born charges and the vibrations at Γ, at 0 K", "program": "dft", "known_error": "In our tests of r²SCAN on three crystals like wurtzite, d₃₃ was 2 to 20% from the measured one, and a soft crystal's coefficients, or those whose electrons' and atoms' parts largely cancel, can be much further off."}, "notes": ["The coefficients are the independent ones of one domain, in Voigt's notation, with x along a and y in the plane of a and b. e is for a held strain, and d for a free crystal. Both change sign in the inverted crystal.", "The remaining notes are on the crystal's structure and ground state.", "The gap in r²SCAN is typically 20 to 30% too narrow, by our tests."], "structure": {"cell": {"a": 4.019, "c": 29.198}, "sites": [["Mg", "3a", 0, 0, 0], ["Mg", "3a", 0, 0, 0.2217], ["Mg", "3a", 0, 0, 0.4442], ["S", "3a", 0, 0, 0.084], ["S", "3a", 0, 0, 0.306], ["S", "3a", 0, 0, 0.5282]], "relaxed_in": "r²SCAN", "starting_structure": "a calculated one from the Alexandria database"}, "values": {"largest_longitudinal_e_C_per_m2": 0.51, "largest_longitudinal_d_pC_per_N": 9.3, "largest_shear_d_pC_per_N": 13.2, "size_of_hydrostatic_d_pC_per_N": 0.6, "largest_longitudinal_g_mV_m_per_N": 144, "largest_thickness_coupling_k2_percent": 4.7, "largest_shear_thickness_coupling_k2_percent": 7.4, "largest_clamped_film_e31f_C_per_m2": 0.45, "largest_harvesting_figure_GPa": 3.4, "e_C_per_m2": {"e15": -0.18, "e22": 0.09, "e31": -0.23, "e33": 0.51}, "d_pC_per_N": {"d15": -9.1, "d22": 1.3, "d31": -4.4, "d33": 9.3}, "elastic_constants_GPa": {"C11": 91.2, "C12": 49.5, "C13": 41.2, "C33": 93.4, "C44": 19.3, "C14": 3.5}}, "ground_state": {"method": "r²SCAN", "program": "dft", "energy_above_hull_meV_per_atom": 26, "magnetic_order": "none"}, "notes_on_the_results": {"notes": ["The longitudinal e is largest in size along c, at +0.51 C/m². Of that, −0.42 comes from the electrons with the atoms held, and +0.93 from the atoms' shifts, which follow the vibration at 327 cm⁻¹ (57% Mg and 43% S, by kinetic energy).", "A plate's most nearly longitudinal thickness vibration has a coupling k² of up to 4.7%, with the plate's normal along c. Along it, the static permittivity with the cell held is 6.5, and the stiffness against stretching is 93 GPa. A shear thickness vibration's k² is up to 7.4%, with the normal along (x, y, z) = (0.00, −0.56, 0.83). Its motion is along (x, y, z) = (0.00, 0.84, 0.54), with an e of 0.34 C/m² in size and a stiffness at zero field of 25.9 GPa. The static permittivity along that normal is 6.4.", "In a film that its substrate holds in the plane, the transverse coefficient e₃₁,f, which is the charge on its faces for a stretch in the plane, is up to 0.45 C/m² in size, with the film's normal along c. With that normal, e₃₁,f is −0.45 C/m² for any stretch in the plane. Of the −0.45, +0.40 comes from the electrons with the atoms held, and −0.85 from the atoms' shifts, which follow the vibration at 327 cm⁻¹ (57% Mg and 43% S, by kinetic energy). The harvesting figure e₃₁,f²/ε is up to 3.4 GPa, with the normal along c, where the film's relative permittivity is 6.9.", "In size, the largest longitudinal d is 9.3 pC/N, along c. The largest voltage coefficient g of a plate with electrodes on its faces, which is d over the free crystal's permittivity, both along its normal, is 144 mV m/N, along c. The largest shear coefficient of any cut is 13.2 pC/N in size, with the field along (x, y, z) = (0.00, −0.53, 0.85), and the shear in a plane that contains the field. The hydrostatic coefficient, which is the polarisation that an equal pressure on all sides gives, is 0.6 pC/N in size. For a field along the polar axis, in whichever sense gives the larger result, the least of the three principal strain coefficients is −4.4 pC/N.", "The remaining notes are on the crystal's structure and ground state.", "The crystal lies 26 meV per atom above another structure of this formula, a measured one (COD 9008672) in space group Fm-3m."]}, "run_times": {"this_property": ["r²SCAN DFPT Γ-point phonons, permittivity and Born charges with their ground state (6 atoms, 100 k-points, further k-points of its own for the field's response): 11 s on 16 vCPUs (AMD EPYC).", "r²SCAN single point with Berry-phase polarisation, 5 runs (6 atoms, 6×6×6 k-mesh): 7 to 10 s each on 4 vCPUs (AMD EPYC), summing to 43 s.", "Together these used 5.8 vCPU-minutes."]}}